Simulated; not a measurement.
{"formula": "SrCaAgBi", "space_group": "F-43m", "property": "effective masses", "method": {"name": "r²SCAN+rVV10 without spin–orbit coupling or phonons, as the bare bands' conductivity masses, averaged over each edge's carriers at 300 K", "program": "The DFT code and BoltzTraP2 26.3.1", "known_error": "Our tests don't cover masses that fail their checks, or that are from a gap under 0.1 eV."}, "notes": ["The remaining notes are on the crystal's structure and ground state.", "The ground state's two gaps alone don't show whether spin–orbit coupling has inverted the bands."], "caution": "Some of these results are doubtful; see the notes after them.", "structure": {"cell": {"a": 7.789}, "sites": [["Sr", "4a", 0, 0, 0], ["Ca", "4b", 0.5, 0.5, 0.5], ["Ag", "4c", 0.25, 0.25, 0.25], ["Bi", "4d", 0.75, 0.75, 0.75]], "relaxed_in": "r²SCAN+rVV10", "starting_structure": "a calculated one from the Alexandria database"}, "values": {"electron_mass_mₑ": null, "hole_mass_mₑ": null}, "ground_state": {"method": "r²SCAN+rVV10", "program": "dft", "energy_above_hull_meV_per_atom": 102, "magnetic_order": "none"}, "notes_on_the_results": {"notes": ["Carrier masses, by BoltzTraP2 on the DFT code's bands in r²SCAN+rVV10 without spin–orbit coupling, whose gap is 0.09 eV. They are averaged over the carriers in all of a band edge's valleys at 300 K, with one relaxation time. Below, k is in the reciprocal axes of the conventional cell. The figures in these notes are only a guide, and aren't given as values.", "Electrons, whose edge lies at a point near k = (0.39, 0.01, 0): 0.14 mₑ in all directions. Their density-of-states mass, with all bands and valleys, is 1.43 mₑ. At the edge's own wavevector, the next band lies 1.19 eV higher. Among the states within 0.1 eV of the edge, that vertical distance falls to about 0.23 eV.", "Holes, whose edge lies at L: 0.19 mₑ in all directions. Their density-of-states mass, with all bands and valleys, is 0.92 mₑ. At the edge's own wavevector, the next band lies 1.92 eV lower. Among the states within 0.1 eV of the edge, that vertical distance falls to about 1.82 eV.", "With a gap under 0.1 eV the masses are unsure, since a slight error in the levels could close it, or change a light mass greatly.", "The remaining notes are on the crystal's structure and ground state.", "In r²SCAN+rVV10, a gap as narrow as this crystal's is often half the real one, or less."]}, "run_times": {"this_property": ["r²SCAN+rVV10 single point with band energies, 7 runs (4 atoms, 6×6×6 k-mesh): from 6 s (bands at 1 k-point) to 27 s (bands at 320 k-points) on 4 vCPUs (AMD EPYC), summing to 1.9 min.", "BoltzTraP2, band interpolation and Boltzmann transport (4 atoms, 4 bands, 570 irreducible k-points): 16 s on 4 vCPUs (AMD EPYC).", "Together these used 8.7 vCPU-minutes."]}}